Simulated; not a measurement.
{"formula": "Zr6FeSb2", "space_group": "P-62m", "property": "surface energy and work function", "of": {"face": "(0 0 0 1)", "terminations": ["Zr3Sb2, with Zr3Fe at 1.85 Å beneath it as cut", "Zr3Fe, with Zr3Sb2 at 1.85 Å beneath it as cut"]}, "method": {"name": "r²SCAN on a slab", "program": "dft", "known_error": "In our r²SCAN tests on four faces of Fe and Ni, work functions were 0.25 to 1.0 eV too low, and Fe's mean surface energy matched measurement; other magnets' are untested."}, "notes": ["The surface stress is rough: in our test on one face of a metal, it went from 0.8 to 1.9 N/m with the mesh and the thickness.", "The moments are sizes, for each element's outermost atoms, however deep those lie. Each is within a sphere whose radius is about 0.4 of its atom's shortest bond, so a change in that bond at the face changes the value by that alone.", "The cut breaks 28.7 Zr–Zr (3.30 to 3.70 Å), 11.5 Zr–Sb (3.00 Å) and 5.7 Zr–Fe (2.62 Å) bonds per nm², for the two new faces together.", "The slab's two sides differ, so its energy and stress are their means, and any pair of numbers is in the order of the terminations.", "The slab is bare and stoichiometric. A learned potential (PET-OMat) chose its cut and starting positions, from which r²SCAN relaxed it, with its middle held. A reconstruction may have been missed, and no other thickness was tried.", "The values leave out spin–orbit coupling.", "The remaining notes are on the crystal's structure and ground state.", "r²SCAN can give a metal moments that are too large, or that the real one lacks, and can choose the wrong order."], "caution": "Some of these results are doubtful; see the notes after them.", "structure": {"cell": {"a": 7.773, "c": 3.699}, "sites": [["Zr", "3f", 0.4039, 0, 0], ["Zr", "3g", 0.7605, 0, 0.5], ["Fe", "1a", 0, 0, 0], ["Sb", "2d", "1/3", "2/3", 0.5]], "relaxed_in": "r²SCAN", "starting_structure": "a calculated one from the Materials Project", "slab": {"atoms": 54, "thickness_A": 11.1, "surface_cell": {"a": 7.77, "b": 13.46, "gamma": 90.0}}}, "values": {"mean_surface_energy_J_per_m2": 1.72, "work_function_eV": [3.97, 3.23], "mean_tensile_surface_stress_averaged_over_directions_N_per_m": 0.6, "outer_atoms_move_out_from_slab_middle_A": [{"Zr": -0.31, "Sb": 0.14}, {"Zr": -0.2, "Fe": -0.15}], "moment_within_spheres_of_topmost_atoms_μB": [{"Fe": 0.09}, {"Fe": 2.35}], "their_moment_within_spheres_in_the_crystal_μB": [{"Fe": 2.03}, {"Fe": 2.03}]}, "ground_state": {"method": "r²SCAN", "program": "dft", "energy_above_hull_meV_per_atom": 0, "magnetic_order": "antiferromagnetic"}, "notes_on_the_results": {"notes": ["The slab was started in the crystal's magnetic order, and no other was tried at the face. Some Fe atoms near a face lost over 1.5 μB. That may be real, but the run may also have settled in a higher state, which would make its values false.", "Another cut of this face, which the learned potential puts about as low or lower, wasn't calculated to the end or failed a check."]}, "run_times": {"this_property": ["The learned potential PET-OMat, first guess at the structure, which DFT may not use (18 atoms): 11 s on 4 vCPUs (AMD EPYC).", "The learned potential PET-OMat, screening and relaxations of candidate slabs, 3 runs (at most 96 atoms): from 47 s (1 face) to 3.1 min (8 faces) on 16 vCPUs (AMD EPYC), summing to 6.5 min.", "r²SCAN relaxation in a fixed cell, 3 runs (spin-polarised, cell with vacuum): from 1.7 min (18 atoms, 50 k-points, 5 steps) to 12 min (54 atoms, 15 k-points, 10 steps) on 16 vCPUs (AMD EPYC), summing to 16 min.", "r²SCAN single point, 5 runs (spin-polarised): from 82 s (18 atoms, 630 k-points) to 3.5 min (36 atoms, 75 k-points, cell with vacuum) on 16 vCPUs (AMD EPYC), summing to 10 min.", "r²SCAN relaxation in a fixed cell (54 atoms, 15 k-points, spin-polarised, cell with vacuum, 8 steps): 9.9 min on 16 vCPUs (AMD EPYC).", "r²SCAN single point, 2 runs (54 atoms, 35 k-points, spin-polarised, cell with vacuum): 5.9 to 6.8 min each on 16 vCPUs (AMD EPYC).", "Together these used 15 vCPU-hours.", "These runs were for 4 cuts of its faces together."]}}